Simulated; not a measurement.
{"formula": "ScCu6In6", "space_group": "Immm", "property": "relaxed structure and formation energy", "method": {"name": "r²SCAN", "program": "dft", "known_error": "On alloys and other crystals with few anions or none in our tests, it missed measured formation enthalpies by 0.05 eV per atom and volumes by 1.5% on average. Its competing phases and elements may have used any of our builds. Put on one zero, their energies agreed within 0.13 meV per atom in nine of ten, but about one magnetic run in fifty ended in another state."}, "notes": ["A learned potential took the relaxation's first steps, and DFT finished it. No distortion of lower symmetry was looked for, except any that an order of spins or orbitals brings, so the crystal may be unstable against one.", "The hull is built from a list of measured and predicted phases of these elements, in the same method. Most of those were relaxed by a learned potential and then loosely by DFT, which in a few left the potential's cell as it was.", "In our tests the cohesive energies of 22 transition metals missed by 0.4 eV per atom on average, and a compound carries its elements' errors in proportion.", "The states at the Fermi level are averaged over about 0.1 eV.", "A label such as Cu1 counts that element's sites, in the structure's order.", "The formation energy is relative to hcp Sc (ferromagnetic in r²SCAN, unlike the real metal; the moments lower that metal by about 40 meV per Sc atom), fcc Cu and tetragonal In.", "Our list of phases has no other structure of this formula, so none was compared."], "structure": {"cell": {"a": 5.383, "b": 9.034, "c": 9.1}, "sites": [["Sc", "2a", 0, 0, 0], ["Cu", "4h", 0, 0.2582, 0.5], ["Cu", "8k", 0.25, 0.25, 0.25], ["In", "4g", 0, 0.3343, 0], ["In", "4i", 0, 0, 0.3375], ["In", "4j", 0.5, 0, 0.174]], "relaxed_in": "r²SCAN", "before_relaxation": {"source": "a calculated one from the Alexandria database", "space_group": "Immm", "cell": {"a": 5.464, "b": 9.154, "c": 9.171}, "sites": [["Sc", "2a", 0, 0, 0], ["Cu", "4h", 0, 0.2579, 0.5], ["Cu", "8k", 0.25, 0.25, 0.25], ["In", "4g", 0, 0.3341, 0], ["In", "4i", 0, 0, 0.3371], ["In", "4j", 0.5, 0, 0.1739]]}}, "values": {"formation_energy_eV_per_atom": -0.156, "energy_above_hull_meV_per_atom": 24, "cohesive_energy_eV_per_atom": 3.37, "band_gap_eV": 0.0, "states_at_fermi_level_per_eV_per_atom": 0.26, "unenhanced_sommerfeld_coefficient_mJ_per_K2_per_mol_of_atoms": 0.61, "density_g_per_cm3": 8.37, "volume_Å3_per_atom": 17.02, "magnetic_order": "none", "dimensions_of_bonding": 3, "is_polar": false, "nearest_neighbours_Å": {"Cu–Cu": 2.64, "Cu–In": 2.7, "Sc–In": 3.02}, "neighbours": {"Sc": "8 In (2 at 3.02, 2 at 3.07 and 4 at 3.12 Å) and 12 Cu (4 at 3.47 and 8 at 3.48 Å)", "Cu1": "4 Cu at 2.64 Å, 6 In (2 at 2.70, 2 at 2.76 and 2 at 2.82 Å) and 2 Sc at 3.47 Å [distorted icosahedron]", "Cu2": "4 Cu (2 at 2.64 and 2 at 2.69 Å), 6 In (2 at 2.72 and 4 at 2.75 Å) and 2 Sc at 3.48 Å [distorted icosahedron]", "In1": "6 Cu (4 at 2.75 and 2 at 2.82 Å), 7 In (1 at 2.99, 2 at 3.32 and 4 at 3.42 Å) and 1 Sc at 3.02 Å", "In2": "6 Cu (4 at 2.75 and 2 at 2.76 Å), 7 In (1 at 2.96, 2 at 3.08 and 4 at 3.42 Å) and 1 Sc at 3.07 Å", "In3": "6 Cu (2 at 2.70 and 4 at 2.72 Å), 5 In (2 at 3.08, 1 at 3.17 and 2 at 3.32 Å) and 2 Sc at 3.12 Å"}, "lowest_mixture_of_other_formulas": [{"formula": "CuIn2", "space_group": "Fm-3m", "share_of_atoms": 0.554, "formation_energy_eV_per_atom": -0.078, "structure_is_by_analogy": true}, {"formula": "ScCu4In", "space_group": "F-43m", "share_of_atoms": 0.415, "formation_energy_eV_per_atom": -0.3, "structure_is_from": "the Materials Project"}, {"formula": "ScIn3", "space_group": "Pm-3m", "share_of_atoms": 0.031, "formation_energy_eV_per_atom": -0.396, "structure_is_from": "the Materials Project"}], "energy_above_that_mixture_meV_per_atom": 24}, "notes_on_the_results": {"notes": ["The relaxed crystal is itself among the listed phases, one built by analogy with a form of YCu₆In₆.", "No lower state came from starting with parallel or opposed spins."]}, "run_times": {"relaxation_and_ground_state": ["The learned potential PET-MAD, first guess at the structure, which DFT may not use (13 atoms): 11 s on 4 vCPUs (AMD EPYC).", "r²SCAN single point, 6 runs (13 atoms): from 11 s (160 k-points, light settings) to 25 s (160 k-points, spin-polarised, light settings) on 4 vCPUs (AMD EPYC), summing to 1.8 min.", "r²SCAN single point, 4 runs: from 19 s (13 atoms, 384 k-points) to 25 s (26 atoms, 96 k-points, spin-polarised, light settings) on 16 vCPUs (AMD EPYC), summing to 92 s.", "r²SCAN relaxation, 2 runs (13 atoms): 10 s (180 k-points, 5 steps) and 16 s (384 k-points, 4 steps) on 16 vCPUs (AMD EPYC).", "r²SCAN single point with band energies (13 atoms, 180 k-points, bands at 195 k-points): 18 s on 16 vCPUs (AMD EPYC).", "Together these used 44 vCPU-minutes."]}}